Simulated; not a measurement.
{"formula": "Sr2MgIr4Sb3", "space_group": "P-4m2", "property": "optical response and colour of a metal", "method": {"name": "r²SCAN", "program": "dft", "known_error": "In our tests on 21 metals, its reflectance near 633 nm missed the measured one by 4 percentage points in the median, but by 19 to 28 in copper, TiN and AuAl₂, and in an earlier test by 38 in VN."}, "notes": ["The spectrum is that of independent particles, without local fields or spin–orbit coupling. The free electrons' damping isn't calculated, but taken as 0.1 eV. The transitions between bands are smeared by 0.1 eV, and their lifetimes, which would smooth peaks and dips, are left out.", "A reflectance is a flat surface's at normal incidence, and the colour is that of its mirror reflection in daylight. They and ε are means over polarisations. The film is free-standing and has that mean ε, and the sunlight is AM1.5G. The sphere is far smaller than the wavelength, and a value for a range is a mean over photon energy. The dip is the lowest clear local minimum from 390 to 750 nm, and its place is only rough.", "The lowest plasmon is taken as the first energy at which ε₁ rises through zero with an ε₂ under 2, or under 5 if that zero is sharp. The strongest peak of energy loss can lie far higher. Over 8 eV ε₁ often grazes zero, so the plasmon can be many eV wide, and another zero could have counted. Its energy hasn't been tested against measurement."], "structure": {"cell": {"a": 4.38, "c": 11.166}, "sites": [["Sr", "2g", 0, 0.5, 0.2477], ["Mg", "1a", 0, 0, 0], ["Ir", "1c", 0.5, 0.5, 0.5], ["Ir", "1d", 0, 0, 0.5], ["Ir", "2g", 0, 0.5, 0.8658], ["Sb", "1b", 0.5, 0.5, 0], ["Sb", "2g", 0, 0.5, 0.633]], "relaxed_in": "r²SCAN", "starting_structure": "a calculated one from the Alexandria database"}, "values": {"unscreened_plasma_energy_of_free_electrons_eV": 3.37, "least_unscreened_plasma_energy_over_polarisations_eV": 3.07, "polarisation_of_plasmon_and_onset": "across c", "lowest_plasmon_eV": 15.1, "interband_onset_eV": null, "reflectance_percent": {"450 nm": 44, "550 nm": 55, "633 nm": 50, "650 nm": 51}, "permittivity_at_633_nm": {"ε1": 1.3, "ε2": 16}, "dip_in_reflectance": {"wavelength_nm": 620, "reflectance_percent": 49}, "interband_ε2": {"0.5 eV": 45, "0.75 eV": 35, "1 eV": 33, "1.25 eV": 22, "1.5 eV": 16, "2 eV": 16, "3 eV": 9.1, "5 eV": 5.7}, "colour_CIELAB": {"L*": 77, "a*": -5, "b*": 8, "C*": 9}, "sunlight_absorbed_by_an_opaque_piece_percent": 46, "daylight_through_a_10_nm_film_percent": 29, "width_of_hyperbolic_range_eV": 0.0, "absorption_of_a_small_sphere_in_water_um2_per_um3": {"400 to 700 nm": 21, "700 to 1350 nm": 5.9}, "mean_interband_ε2_from_800_to_2500_nm": 29}, "ground_state": {"method": "r²SCAN", "program": "dft", "energy_above_hull_meV_per_atom": 61, "magnetic_order": "none"}, "notes_on_the_results": {"notes": ["The free electrons' plasma energy is 3.37 eV (3.5 across c and 3.1 along c). The plasmon is given for light polarised across c, where the crystal conducts best. That polarisation's ε₁ first rises through zero at 0.86 eV, but with an ε₂ of 18 that is too damped to count as a plasmon. The lowest zero that is sharp, or has little loss, is the plasmon at 15.10 eV.", "For light polarised across c, the ε₂ of the transitions between bands is already over 1 at 0.3 eV, the lowest energy that is looked at, so no onset is given. A clear window, in which it stays under 1 just above the plasmon, is looked for only where the plasmon lies under 5 eV.", "At 633 nm, by axis, ε is 3.4 + 18i across c and −2.9 + 12i along c.", "The absorption of a small sphere of it in water has no strong, clear peak between 0.5 and 5 eV, but rises to 50 μm² per μm³ by 5 eV. The sphere's plasmon needs ε₁ near −3.5 and a small ε₂.", "From 0.87 eV to 2.34 eV, ε₁ is negative for one polarisation and positive for another, and that is the widest of several such stretches. But to count as hyperbolic it has to be larger in size than ε₂ in both, and no such range is 0.05 eV wide. Within that stretch it comes nearest at 1.52 eV, where ε is 7.5 + 16i across c and −13 + 18i along c."]}, "run_times": {"this_property": ["r²SCAN single point with independent-particle optics (10 atoms, 294 k-points, 147-point k-mesh for the optics, 165 bands, k·p interpolation between the k-points): 1.8 min on 4 vCPUs (AMD EPYC)."]}}